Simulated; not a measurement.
{"material": "amorphous SiO₂/largely crystalline HfO₂ with an oxide layer of 50% Be and 50% P, at 3.6×10¹⁴ cations/cm²", "family": "thinner and thicker dipole layers between amorphous silica and largely crystalline hafnia", "design": {"dopant": "P", "codopant": "Be", "share": 50, "cations": 4}, "added_cations_1e14_per_cm2": {"Be": 1.81, "P": 1.81}, "method": "Learned potentials made this structure. NEP89 quenched the two films, and PET-MAD relaxed them, and then, with every mass set to 25 u, melted the middle of the stack at 5000 K, held it at 3200 K for 4.5 ps, cooled it to 1400 K in 9 ps and then to 100 K, and relaxed it. r²SCAN at 500 eV (PAW, Γ point, dipole correction) then relaxed it for up to 12 steps, towards 0.12 eV/Å. Atoms tagged 0 stayed where the potentials put them, and those tagged 2 moved as one body. The undoped stacks' and crystalline oxides' values were calculated beforehand in the DFT code, with the same PAW files. A threshold shift is the vacuum step of a blank, which is the same stack with a layer of HfO₂, less this stack's. In trials with P alone, at eight cations a cell, no chain of bonds joined the silica to the hafnia in 3 of 16 cells. The shift of such a cell is that of two separate faces with the oxide between them, and not of a bonded gate stack. The blank's layer has as many cations as this one. What HSE06 adds to the blank is taken from a blank with eight. No cell was tested for whether bonds still join the silica to the hafnia.", "check_against_measurements": "At this dose the method failed its check. With La, Al and Y, mean shifts from the blank were 0.165 V off, where predicting no shift gives 0.166, though the three came out in the measured order. From the stack with no layer, which wasn't the check's zero, they were 0.05 V off. The measured values were interpolated or scaled from other doses, and the other elements and quantities are unchecked at this one. No measured shift was compared for Be. No measured shift was compared for P.", "limits": "There is no silicon channel, gate metal or fixed charge, and the layer was put at the interface by hand. The potentials have no explicit long-range electrostatics. PET-MAD's energies favour large dipoles more than r²SCAN's do, so it probably exaggerates differences between layers. The slab's free faces can set its gap. The melt's height is fixed by an assumed volume for each oxide, which the added thickness mostly repeats.", "note": "This is one small glass. Its step scatters from glass to glass by 0.6 to 1.2 V, depending on the layer, so only the mean of many is a prediction. A state's shares are as the DFT code divides it among the atoms, and another division would give other shares.", "zero_of_the_shifts": "The blank only adds HfO₂ to HfO₂, which should shift nothing, yet its vacuum step lies 0.21 ± 0.05 V from that of the stack with no layer, for an unknown cause. So the zero of these shifts is unsure by about that much, and those from the blank were mostly more negative than the measured ones. This layer's mean shift is negative from the blank and positive from the stack with no layer, so the calculation doesn't show which way it moves a threshold.", "threshold_shift_of_all_cells_V": {"mean": -0.17, "standard_error": 0.089, "cells": 127, "mean_from_the_stack_with_no_layer": 0.041}, "r2SCAN": {"vacuum_step_hafnia_less_silica_eV": -0.926, "slab_gap_eV": 4.013, "highest_filled_state_shares": {"O": 0.94, "Si": 0.0, "Hf": 0.06, "P": 0.0, "Be": 0.0}, "lowest_empty_state_shares": {"O": 0.39, "Si": 0.0, "Hf": 0.61, "P": 0.0, "Be": 0.0}, "threshold_shift_V": -0.073, "largest_force_left_eV_per_angstrom": 0.037, "dopants": {"Be": {"effective_coordination_number": 2.74, "oxygen_bond_angstrom": 1.535, "share_of_its_oxygens_on_Si": 0.5, "share_of_its_oxygens_on_Hf": 0.17}, "P": {"effective_coordination_number": 3.96, "oxygen_bond_angstrom": 1.539, "share_of_its_oxygens_on_Si": 0.38, "share_of_its_oxygens_on_Hf": 0.38}}, "Si_O_Si_bridges": 43, "oxygens_on_one_Si": 10, "O_O_bonds": 0}, "structure_from_the_learned_potentials": {"cell_angstrom": [10.5, 10.5, 28.0], "elements": "O O Si O O O O Si Si O O Si O O O Si O O Si Si Si O O Si O O O Si O O Si Si O O O O O Si Si O O O Si Si O O Si O O Si O O O O O O O O O Si O Si Si O O O O Si Si O O Si O Hf O Hf O Hf Hf O O Hf Hf O O O O Hf O O O O O O O Hf O Hf O Hf O Hf O O Hf O O Hf O O O Hf O Hf O O O O O Hf O O O Hf O O O O Hf Hf O Hf Hf Hf O O O Hf O O O O O Hf O O P O O Be P O O Be O", "tags": "01110100010100111001001000001100110001001010111011101010000110101111011111221112112122221122211211111212211122222222111112111212122112122221122211111111111", "positions_angstrom": [[2.293, 9.936, 7.335], [8.035, 0.844, 9.989], [5.372, 6.662, 12.641], [2.541, 5.582, 10.717], [10.026, 10.475, 7.54], [9.58, 8.302, 11.436], [7.614, 9.796, 6.231], [3.198, 8.731, 6.74], [0.568, 2.601, 8.808], [4.042, 9.709, 12.202], [9.346, 1.275, 5.443], [5.366, 9.112, 11.404], [1.461, 1.271, 8.816], [9.196, 4.045, 5.574], [5.194, 3.172, 13.075], [6.349, 6.71, 9.89], [8.59, 2.768, 11.992], [6.15, 9.936, 8.387], [1.002, 10.329, 8.234], [9.211, 4.112, 12.757], [3.392, 6.002, 7.617], [3.493, 7.612, 7.893], [9.146, 5.513, 11.891], [0.441, 7.893, 5.94], [5.853, 1.203, 6.425], [0.282, 7.858, 7.582], [1.754, 5.787, 7.683], [6.083, 5.442, 6.882], [7.932, 6.944, 10.06], [5.888, 0.038, 10.882], [0.398, 6.431, 8.392], [9.341, 2.633, 6.364], [5.894, 5.862, 11.288], [3.773, 3.231, 10.755], [2.081, 8.043, 5.668], [0.166, 2.857, 7.266], [4.703, 9.292, 6.259], [2.948, 4.279, 9.841], [6.062, 10.117, 6.77], [10.09, 9.16, 5.359], [5.129, 0.748, 13.999], [6.029, 2.026, 8.886], [4.522, 6.426, 15.512], [9.2, 10.286, 6.135], [0.757, 9.482, 9.638], [1.545, 3.737, 9.344], [0.174, 9.511, 11.168], [9.614, 5.577, 7.796], [10.031, 0.487, 11.498], [3.808, 3.018, 12.358], [9.839, 2.61, 9.811], [6.267, 6.156, 8.325], [5.44, 6.118, 14.184], [4.55, 5.86, 6.415], [3.758, 6.828, 12.53], [10.116, 6.56, 5.428], [7.469, 5.895, 6.109], [5.995, 3.833, 6.886], [8.076, 2.392, 7.343], [6.529, 0.591, 9.508], [6.029, 8.169, 12.578], [9.087, 5.544, 6.22], [9.104, 1.669, 10.889], [3.85, 4.76, 8.586], [1.354, 6.496, 13.123], [2.752, 4.23, 12.917], [5.412, 8.067, 10.131], [2.516, 5.794, 12.306], [6.465, 2.39, 7.368], [0.172, 3.773, 13.25], [0.126, 6.504, 9.955], [9.313, 6.791, 10.901], [6.625, 9.784, 19.046], [8.377, 0.694, 18.473], [4.732, 0.501, 20.632], [8.224, 1.763, 22.21], [10.019, 0.85, 17.084], [3.043, 8.711, 17.291], [4.838, 5.79, 18.487], [6.47, 2.914, 22.639], [6.73, 2.792, 15.201], [10.01, 8.954, 16.828], [9.97, 4.349, 21.108], [9.777, 2.105, 19.105], [4.731, 5.751, 20.626], [9.977, 0.473, 22.585], [1.221, 0.507, 20.627], [4.726, 7.011, 22.208], [4.168, 1.985, 17.286], [0.057, 8.545, 14.967], [9.98, 8.164, 22.637], [8.227, 8.479, 20.824], [4.729, 8.478, 20.819], [5.47, 7.068, 16.656], [7.674, 4.794, 16.535], [4.725, 1.763, 22.21], [6.725, 1.715, 18.27], [6.714, 8.496, 17.507], [8.08, 9.808, 16.855], [10.336, 3.09, 17.469], [3.148, 1.522, 12.676], [1.222, 1.764, 22.209], [9.979, 9.702, 18.991], [1.221, 3.231, 20.818], [1.223, 7.014, 22.204], [2.96, 10.021, 18.953], [9.897, 4.828, 18.808], [1.402, 5.919, 18.497], [6.481, 0.473, 22.582], [4.724, 3.225, 20.816], [2.974, 5.722, 22.57], [9.977, 9.601, 21.111], [8.22, 5.757, 20.627], [2.973, 4.344, 21.105], [8.222, 3.23, 20.82], [1.216, 5.754, 20.624], [9.167, 3.008, 15.823], [6.463, 7.05, 18.916], [8.55, 7.389, 17.413], [1.665, 8.335, 13.946], [3.105, 4.594, 18.899], [2.974, 8.161, 22.636], [1.64, 2.323, 17.943], [5.037, 0.724, 18.458], [6.396, 4.542, 18.953], [6.475, 5.722, 22.584], [1.495, 9.862, 16.881], [6.474, 8.163, 22.641], [2.945, 3.419, 16.785], [6.48, 9.597, 21.113], [8.232, 0.506, 20.629], [1.062, 0.527, 18.52], [8.019, 5.713, 18.428], [6.473, 4.348, 21.11], [2.16, 2.979, 15.094], [9.972, 2.915, 22.637], [2.974, 0.472, 22.578], [8.226, 7.011, 22.212], [2.973, 2.913, 22.636], [4.881, 9.608, 17.156], [0.849, 7.544, 17.599], [1.226, 8.481, 20.814], [9.971, 5.723, 22.58], [2.977, 9.597, 21.111], [8.194, 4.446, 14.038], [3.236, 7.471, 15.393], [3.832, 0.267, 13.359], [1.181, 4.648, 17.001], [4.147, 5.089, 16.399], [5.761, 2.229, 14.124], [7.892, 3.754, 15.417], [2.905, 10.06, 14.323], [1.314, 9.241, 12.259], [1.486, 3.59, 13.914], [3.232, 7.125, 18.498]]}, "structure_after_r2SCAN": {"cell_angstrom": [10.5, 10.5, 28.0], "elements": "O O Si O O O O Si Si O O Si O O O Si O O Si Si Si O O Si O O O Si O O Si Si O O O O O Si Si O O O Si Si O O Si O O Si O O O O O O O O O Si O Si Si O O O O Si Si O O Si O Hf O Hf O Hf Hf O O Hf Hf O O O O Hf O O O O O O O Hf O Hf O Hf O Hf O O Hf O O Hf O O O Hf O Hf O O O O O Hf O O O Hf O O O O Hf Hf O Hf Hf Hf O O O Hf O O O O O Hf O O P O O Be P O O Be O", "tags": "01110100010100111001001000001100110001001010111011101010000110101111011111221112112122221122211211111212211122222222111112111212122112122221122211111111111", "positions_angstrom": [[2.293, 9.936, 7.335], [8.035, 0.806, 9.991], [5.519, 6.579, 12.556], [2.588, 5.547, 10.694], [10.026, 10.475, 7.54], [9.625, 8.29, 11.449], [7.614, 9.796, 6.231], [3.198, 8.731, 6.74], [0.568, 2.601, 8.808], [4.092, 9.571, 12.196], [9.346, 1.275, 5.443], [5.428, 9.051, 11.381], [1.461, 1.271, 8.816], [9.196, 4.045, 5.574], [5.298, 3.072, 12.943], [6.43, 6.7, 9.858], [8.621, 2.733, 11.965], [6.15, 9.936, 8.387], [1.002, 10.329, 8.234], [9.301, 4.074, 12.672], [3.392, 6.002, 7.617], [3.493, 7.612, 7.893], [9.19, 5.484, 11.829], [0.441, 7.893, 5.94], [5.853, 1.203, 6.425], [0.282, 7.858, 7.582], [1.754, 5.787, 7.683], [6.083, 5.442, 6.882], [8.009, 6.977, 10.001], [5.881, 0.01, 10.876], [0.398, 6.431, 8.392], [9.341, 2.633, 6.364], [6.033, 5.794, 11.206], [3.783, 3.159, 10.68], [2.081, 8.043, 5.668], [0.166, 2.857, 7.266], [4.703, 9.292, 6.259], [2.954, 4.243, 9.82], [6.062, 10.117, 6.77], [10.09, 9.16, 5.359], [5.238, 0.655, 13.89], [6.029, 2.026, 8.886], [4.681, 6.226, 15.356], [9.2, 10.286, 6.135], [0.77, 9.466, 9.619], [1.529, 3.743, 9.344], [0.217, 9.492, 11.158], [9.614, 5.577, 7.796], [10.068, 0.465, 11.474], [3.889, 2.931, 12.276], [9.823, 2.581, 9.782], [6.267, 6.156, 8.325], [5.634, 5.962, 14.051], [4.55, 5.86, 6.415], [3.906, 6.725, 12.461], [10.116, 6.56, 5.428], [7.469, 5.895, 6.109], [5.995, 3.833, 6.886], [8.076, 2.392, 7.343], [6.524, 0.587, 9.511], [6.15, 8.102, 12.516], [9.087, 5.544, 6.22], [9.12, 1.629, 10.87], [3.85, 4.76, 8.586], [1.482, 6.448, 13.08], [2.863, 4.156, 12.867], [5.462, 8.027, 10.101], [2.635, 5.729, 12.279], [6.465, 2.39, 7.368], [0.282, 3.72, 13.102], [0.178, 6.51, 9.954], [9.36, 6.792, 10.886], [6.84, 9.548, 18.841], [8.582, 0.458, 18.276], [4.953, 0.24, 20.421], [8.445, 1.501, 22.0], [10.237, 0.659, 16.87], [3.254, 8.455, 17.137], [5.05, 5.531, 18.289], [6.691, 2.652, 22.429], [6.877, 2.647, 15.018], [10.182, 8.672, 16.669], [10.191, 4.087, 20.898], [10.001, 1.856, 18.916], [4.952, 5.489, 20.416], [10.198, 0.211, 22.374], [1.442, 0.245, 20.417], [4.947, 6.749, 21.998], [4.379, 1.742, 17.069], [0.121, 8.377, 14.774], [10.201, 7.902, 22.427], [8.448, 8.217, 20.614], [4.95, 8.216, 20.609], [5.625, 6.831, 16.515], [7.768, 4.619, 16.402], [4.946, 1.502, 22.0], [6.936, 1.48, 18.064], [6.91, 8.256, 17.317], [8.286, 9.573, 16.676], [10.54, 2.816, 17.26], [3.25, 1.42, 12.567], [1.443, 1.502, 21.999], [10.19, 9.46, 18.775], [1.442, 2.969, 20.608], [1.444, 6.752, 21.994], [3.175, 9.787, 18.749], [10.11, 4.568, 18.604], [1.606, 5.644, 18.29], [6.702, 0.211, 22.372], [4.945, 2.963, 20.606], [3.194, 5.46, 22.36], [10.198, 9.339, 20.901], [8.441, 5.495, 20.417], [3.194, 4.082, 20.895], [8.442, 2.968, 20.61], [1.437, 5.492, 20.414], [9.294, 2.852, 15.654], [6.674, 6.814, 18.731], [8.751, 7.149, 17.234], [1.784, 8.288, 13.871], [3.326, 4.319, 18.672], [3.195, 7.899, 22.426], [1.856, 2.068, 17.738], [5.252, 0.491, 18.247], [6.606, 4.3, 18.764], [6.696, 5.46, 22.373], [1.677, 9.561, 16.694], [6.695, 7.901, 22.431], [3.135, 3.164, 16.575], [6.701, 9.335, 20.903], [8.453, 0.244, 20.419], [1.277, 0.277, 18.311], [8.232, 5.485, 18.265], [6.694, 4.086, 20.9], [2.266, 2.737, 14.91], [10.193, 2.653, 22.427], [3.195, 0.21, 22.368], [8.447, 6.749, 22.002], [3.194, 2.651, 22.425], [5.088, 9.371, 16.964], [1.036, 7.255, 17.397], [1.447, 8.219, 20.604], [10.192, 5.461, 22.37], [3.198, 9.335, 20.9], [8.324, 4.402, 13.966], [3.422, 7.297, 15.233], [3.916, 0.188, 13.303], [1.377, 4.39, 16.791], [4.292, 4.859, 16.169], [5.891, 2.116, 13.965], [8.022, 3.608, 15.282], [2.994, 10.026, 14.297], [1.396, 9.214, 12.202], [1.575, 3.458, 13.796], [3.427, 6.86, 18.32]]}, "run_times": ["melt and quench of 2 cells with the learned potential PET-MAD, 64 runs (155 atoms): 3,953 to 5,178 s each on 4 vCPUs (AMD EPYC).", "r²SCAN relaxation, 128 runs (155 atoms): 99 to 904 s each on 16 vCPUs (AMD EPYC, Intel Xeon).", "HSE06 single point, 3 runs (155 atoms): 358 to 512 s each on 16 vCPUs (AMD EPYC)."]}